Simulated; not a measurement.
{"formula": "MnRu3Al2", "space_group": "Cmmm", "property": "optical response and colour of a metal", "method": {"name": "r²SCAN", "program": "dft", "known_error": "In our tests on 21 metals, its reflectance near 633 nm missed the measured one by 4 percentage points in the median, but by 19 to 28 in copper, TiN and AuAl₂, and in an earlier test by 38 in VN."}, "notes": ["The spectrum is that of independent particles, without local fields or spin–orbit coupling. The free electrons' damping isn't calculated, but taken as 0.1 eV. The transitions between bands are smeared by 0.1 eV, and their lifetimes, which would smooth peaks and dips, are left out.", "A reflectance is a flat surface's at normal incidence, and the colour is that of its mirror reflection in daylight. They and ε are means over polarisations. The film is free-standing and has that mean ε, and the sunlight is AM1.5G. The sphere is far smaller than the wavelength, and a value for a range is a mean over photon energy. The dip is the lowest clear local minimum from 390 to 750 nm, and its place is only rough.", "These are the figures of the magnetic order that is given, and can change much with that order. The plasma energy and colour can be far off if the moments are false.", "The lowest plasmon is taken as the first energy at which ε₁ rises through zero with an ε₂ under 2, or under 5 if that zero is sharp. The strongest peak of energy loss can lie far higher. Over 8 eV ε₁ often grazes zero, so the plasmon can be many eV wide, and another zero could have counted. Its energy hasn't been tested against measurement.", "The remaining notes are on the crystal's structure and ground state.", "r²SCAN can give a metal moments that are too large, or that the real one lacks, and can choose the wrong order."], "caution": "The crystal's structure or ground state is in some doubt; see the notes after the results.", "values": {"unscreened_plasma_energy_of_free_electrons_eV": 4.62, "least_unscreened_plasma_energy_over_polarisations_eV": 3.53, "polarisation_of_plasmon_and_onset": "along c", "lowest_plasmon_eV": 20.08, "interband_onset_eV": null, "reflectance_percent": {"450 nm": 49, "550 nm": 45, "633 nm": 50, "650 nm": 51}, "permittivity_at_633_nm": {"ε1": 0.06, "ε2": 16}, "dip_in_reflectance": {"wavelength_nm": 520, "reflectance_percent": 44}, "interband_ε2": {"0.5 eV": 45, "0.75 eV": 49, "1 eV": 41, "1.25 eV": 45, "1.5 eV": 22, "2 eV": 16, "3 eV": 20, "5 eV": 8.0}, "colour_CIELAB": {"L*": 74, "a*": 5, "b*": -2, "C*": 6}, "sunlight_absorbed_by_an_opaque_piece_percent": 41, "daylight_through_a_10_nm_film_percent": 29, "width_of_hyperbolic_range_eV": 0.0, "absorption_of_a_small_sphere_in_water_um2_per_um3": {"400 to 700 nm": 13, "700 to 1350 nm": 5.2}, "mean_interband_ε2_from_800_to_2500_nm": 41}, "structure": {"cell": {"a": 4.214, "b": 12.619, "c": 2.992}, "sites": [["Mn", "2a", 0, 0, 0], ["Ru", "2c", 0.5, 0, 0.5], ["Ru", "4j", 0, 0.1658, 0.5], ["Al", "4i", 0, 0.3357, 0]], "relaxed_in": "r²SCAN", "starting_structure": "a calculated one from the Alexandria database"}, "ground_state": {"method": "r²SCAN", "program": "dft", "energy_above_hull_meV_per_atom": 20, "magnetic_order": "ferromagnetic", "kind_of_order_is_decided_in_this_method": false}, "notes_on_the_results": {"notes": ["The free electrons' plasma energy is 4.62 eV (4.3 along a, 3.5 along b and 5.7 along c). The plasmon is given for light polarised along c, where the crystal conducts best. That polarisation's ε₁ first rises through zero at 1.98 eV, but with an ε₂ of 15 that is too damped to count as a plasmon. The lowest zero that is sharp, or has little loss, is the plasmon at 20.08 eV.", "Up to 8 eV, the mean ε₂ of the transitions between bands has a local peak of 20 at 3.1 eV. For light polarised along c, the ε₂ of the transitions between bands is already over 1 at 0.3 eV, the lowest energy that is looked at, so no onset is given. A clear window, in which it stays under 1 just above the plasmon, is looked for only where the plasmon lies under 5 eV.", "At 633 nm, by axis, ε is 1.3 + 17i along a, −1.0 + 16i along b and −0.16 + 15i along c. Depending on the polarisation, it reflects 50% along a, 52% along b and 49% along c, a contrast of 3 points.", "Between 0.5 and 5 eV, a small sphere of it in water absorbs with its most prominent peak at 2.24 eV, where its cross-section for each volume is 14 μm² per μm³ and ε is 3.3 + 12i for the polarisation that absorbs most. By 5 eV that cross-section has risen further, to 67. The sphere's plasmon needs ε₁ near −3.5 and a small ε₂.", "From 0.42 eV to 1.16 eV, ε₁ is negative for one polarisation and positive for another, and that is the widest of several such stretches. But to count as hyperbolic it has to be larger in size than ε₂ in both, and no such range is 0.05 eV wide. Within that stretch it comes nearest at 0.52 eV, where ε is −16 + 59i along a, 14 + 78i along b and −96 + 44i along c.", "The remaining notes are on the crystal's structure and ground state.", "The magnetic order is undecided, since the lowest states are too close to rank with confidence."]}, "run_times": {"this_property": ["r²SCAN single point with independent-particle optics (6 atoms, 1,188 k-points, 594-point k-mesh for the optics, 83 bands, k·p interpolation between the k-points, spin-polarised): 2.1 min on 4 vCPUs (AMD EPYC)."]}}